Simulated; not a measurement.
{"series": "Knocking atoms off bare Al(110), then modified (added O: 4 in the cell, or 4.4 per nm²), along the normal", "what_changes": "the kicked atoms", "about": "These values are gathered from the members' own records, and the series may have further members that aren't given here. A pair of members is compared in the methods that have both. The methods disagree on it if two put it in opposite orders, each by more than any stated margin, and it's otherwise too close to tell if one is within that margin. Signs are counted likewise. A percentage is null where the mean size is within the margin. Agreement between methods doesn't show that they're right.", "quantities": [{"quantity": "the least kick that takes it off, in eV", "methods_and_checks": ["Molecular dynamics in r²SCAN in VASP, on few k-points, with each threshold found to within 3%. Where surfaces are compared, each has one site, chosen for its few bonds to the host, and beside a foreign atom if any is. It needn't be the easiest site. A group's atoms all get the same velocity, and the threshold for a recoil of just one of them could be quite different. A sample was searched again in other functionals. Three thresholds in r²SCAN were checked against electron-beam damage. A threshold's largest part is the energy to free an atom, which was checked by 24 elements' cohesive energies, without zero-point or spin–orbit terms. In r²SCAN those are a mean of 0.36 eV (6%) off, and the differences between elements 0.51 eV (25%), of which 94% have the right sign. The three thresholds meet the marks that were set beforehand, but those differences miss theirs, of 20%, so a comparison between elemental solids is rough."], "members": [{"member": "Al from atom 56, with 5 bonds to Al and O", "note": "Al₂O leaves. Its own record lists doubts.", "r²SCAN": 10.3}, {"member": "AlO from atom 56, with 5 bonds to Al and O", "note": "Al₂O leaves.", "r²SCAN": 11.7, "PBEsol": 11.0, "RPBE": 9.06}, {"member": "O from atom 66, with 2 bonds to Al", "r²SCAN": 10.4}]}, {"quantity": "the frozen removal energy, in eV", "methods_and_checks": ["In VASP, on few k-points. The energy to take the kicked atoms far away with every atom frozen, theirs and the slab's, as single points on the r²SCAN structure. The slab and the free atoms are each neutral, and each the lowest that a few starting spins led to. The other methods start from r²SCAN's electronic states, and only rVV10 has long-range dispersion. Nothing relaxes, so it's more than a desorption energy. It can't be measured."], "members": [{"member": "Al from atom 56, with 5 bonds to Al and O", "note": "Its own record lists doubts.", "r²SCAN": 11.78, "r²SCAN+rVV10": 11.95, "PBEsol": 11.32, "RPBE": 9.99}, {"member": "AlO from atom 56, with 5 bonds to Al and O", "r²SCAN": 10.36, "r²SCAN+rVV10": 10.56, "PBEsol": 9.87, "RPBE": 8.58}, {"member": "O from atom 66, with 2 bonds to Al", "r²SCAN": 8.54, "r²SCAN+rVV10": 8.59, "PBEsol": 8.78, "RPBE": 8.0}], "agreement": {"margin": 0.1, "all methods": {"on_each_member's_sign": {"agree": 3, "disagree": 0}, "on_each_pair's_order": {"agree": 3, "disagree": 0}}, "r²SCAN+rVV10 against r²SCAN": {"on_each_member's_sign": {"agree": 3, "disagree": 0}, "on_each_pair's_order": {"agree": 3, "disagree": 0}, "mean_difference": 0.14, "mean_absolute_difference_as_percent_of_the_mean_size": 1.4, "mean_absolute_difference_in_changes_between_members_as_percent_of_their_mean_size": 4.6}, "PBEsol against r²SCAN": {"on_each_member's_sign": {"agree": 3, "disagree": 0}, "on_each_pair's_order": {"agree": 3, "disagree": 0}, "mean_difference": -0.237, "mean_absolute_difference_as_percent_of_the_mean_size": 3.9, "mean_absolute_difference_in_changes_between_members_as_percent_of_their_mean_size": 22.5}, "RPBE against r²SCAN": {"on_each_member's_sign": {"agree": 3, "disagree": 0}, "on_each_pair's_order": {"agree": 3, "disagree": 0}, "mean_difference": -1.37, "mean_absolute_difference_as_percent_of_the_mean_size": 13.4, "mean_absolute_difference_in_changes_between_members_as_percent_of_their_mean_size": 38.6}}}]}